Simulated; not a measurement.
{"formula": "AcRuAsH", "space_group": "P4/nmm", "property": "optical response and colour of a metal", "method": {"name": "r²SCAN", "program": "dft", "known_error": "In our tests on 21 metals, its reflectance near 633 nm missed the measured one by 4 percentage points in the median, but by 19 to 28 in copper, TiN and AuAl₂, and in an earlier test by 38 in VN."}, "notes": ["The spectrum is that of independent particles, without local fields or spin–orbit coupling. The free electrons' damping isn't calculated, but taken as 0.1 eV. The transitions between bands are smeared by 0.1 eV, and their lifetimes, which would smooth peaks and dips, are left out.", "A reflectance is a flat surface's at normal incidence, and the colour is that of its mirror reflection in daylight. They and ε are means over polarisations. The film is free-standing and has that mean ε, and the sunlight is AM1.5G. The sphere is far smaller than the wavelength, and a value for a range is a mean over photon energy.", "The lowest plasmon is taken as the first energy at which ε₁ rises through zero with an ε₂ under 2, or under 5 if that zero is sharp. The strongest peak of energy loss can lie far higher. Over 8 eV ε₁ often grazes zero, so the plasmon can be many eV wide, and another zero could have counted. Its energy hasn't been tested against measurement."], "values": {"unscreened_plasma_energy_of_free_electrons_eV": 3.16, "least_unscreened_plasma_energy_over_polarisations_eV": 3.09, "polarisation_of_plasmon_and_onset": "none, as they are those of the mean ε", "lowest_plasmon_eV": 12.46, "interband_onset_eV": null, "reflectance_percent": {"450 nm": 45, "550 nm": 45, "633 nm": 42, "650 nm": 41}, "permittivity_at_633_nm": {"ε1": 11, "ε2": 14}, "interband_ε2": {"0.5 eV": 27, "0.75 eV": 4.2, "1 eV": 6.2, "1.25 eV": 9.5, "1.5 eV": 8.6, "2 eV": 14, "3 eV": 9.2, "5 eV": 7.0}, "colour_CIELAB": {"L*": 72, "a*": -4, "b*": 0, "C*": 4}, "sunlight_absorbed_by_an_opaque_piece_percent": 58, "daylight_through_a_10_nm_film_percent": 27, "width_of_hyperbolic_range_eV": 0.0, "absorption_of_a_small_sphere_in_water_um2_per_um3": {"400 to 700 nm": 15, "700 to 1350 nm": 6.7}, "mean_interband_ε2_from_800_to_2500_nm": 8.3}, "structure": {"origin_choice": 2, "cell": {"a": 4.231, "c": 8.301}, "sites": [["Ac", "2c", 0.25, 0.25, 0.321], ["Ru", "2a", 0.75, 0.25, 0], ["As", "2c", 0.25, 0.25, 0.8486], ["H", "2b", 0.75, 0.25, 0.5]], "relaxed_in": "r²SCAN", "starting_structure": "a calculated one from the Alexandria database"}, "ground_state": {"method": "r²SCAN", "program": "dft", "energy_above_hull_meV_per_atom": 36, "magnetic_order": "none"}, "notes_on_the_results": {"notes": ["The free electrons' plasma energy is 3.16 eV (3.1 across c and 3.3 along c). The mean ε₁ first rises through zero at 0.86 eV, but with an ε₂ of 5.8 that is too damped to count as a plasmon. The lowest zero that is sharp, or has little loss, is the plasmon at 12.46 eV.", "Up to 8 eV, the mean ε₂ of the transitions between bands has local peaks of 17 at 2.4 eV, 9.6 at 4.0 eV and 9.6 at 4.6 eV. It is already over 1 at 0.3 eV, the lowest energy that is looked at, so no onset is given. A clear window, in which it stays under 1 just above the plasmon, is looked for only where the plasmon lies under 5 eV.", "At 633 nm, by axis, ε is 11 + 18i across c and 9.3 + 5.8i along c. Depending on the polarisation, it reflects 47% across c and 31% along c, a contrast of 17 points by the unrounded values.", "Between 0.5 and 5 eV, a small sphere of it in water absorbs with its most prominent peak at 4.12 eV, where its cross-section for each volume is 45 μm² per μm³ and ε is −1.1 + 6.3i for the polarisation that absorbs most. The sphere's plasmon needs ε₁ near −3.5 and a small ε₂.", "From 2.77 eV to 3.43 eV, ε₁ is negative for one polarisation and positive for another, and that is the widest of several such stretches. But to count as hyperbolic it has to be larger in size than ε₂ in both, and no such range is 0.05 eV wide. Within that stretch it comes nearest at 3.08 eV, where ε is −1.4 + 11i across c and 4.0 + 3.9i along c."]}, "run_times": {"this_property": ["r²SCAN single point with independent-particle optics (8 atoms, 384 k-points, 78 empty bands, k·p interpolation between the k-points): 31 min on 4 vCPUs (Intel Xeon)."]}}